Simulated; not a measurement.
{"formula": "Cs3CoBr5", "space_group": "I4/mcm", "property": "surface energy and band edges", "of": {"face": "(1 0 0)", "termination": "Cs, with 2 Br at 0.12 Å beneath it as cut"}, "method": {"name": "r²SCAN+U+rVV10 (U = 2.3 eV on Co) on a slab, with HSE06 for the band edges that are marked so", "program": "dft", "known_error": "Magnets with a gap are untested, and on ten faces of other crystals ionisation energies were on average 0.8 eV too low in r²SCAN and 0.4 eV off in HSE06, and up to 1.7 and 1.1 too low. No slab in those tests had a U."}, "notes": ["The slab was started in the crystal's magnetic order, and no other was tried at the face.", "The band edges are the crystal's own, and leave out the face's states in the gap.", "The moments are sizes, for each element's outermost atoms, however deep those lie. Each is within a sphere whose radius is about 0.4 of its atom's shortest bond, so a change in that bond at the face changes the value by that alone.", "The cut breaks 14.0 Cs–Br (3.54 to 3.90 Å) bonds per nm², for the two new faces together.", "In the slab's middle, the orbitals that have a U started from the crystal's own filling. Near its faces they went on from a thinner slab's, which had started from that too. The free atoms were slightly shaken. The outer ions' other fillings weren't searched, and one may lie lower.", "The slab is bare and stoichiometric. A learned potential (PET-OMat) chose its cut and starting positions, from which r²SCAN+U+rVV10 relaxed it, with its middle held. A reconstruction may have been missed.", "The remaining notes are on the crystal's structure and ground state.", "In our tests on five chlorides and bromides, the gap in r²SCAN with a U was up to 1.5 eV too narrow.", "r²SCAN+U+rVV10 can choose the wrong magnetic order, or give one to a crystal that really has none."], "caution": "Some of these results are doubtful; see the notes after them.", "values": {"surface_energy_J_per_m2": 0.21, "ionisation_energy_eV": 5.88, "electron_affinity_eV": 2.8, "ionisation_energy_hse06_eV": 6.36, "electron_affinity_hse06_eV": 2.31, "gap_at_face_eV": 2.94, "filled_surface_states_above_valence_top_eV": 0.15, "tensile_surface_stress_averaged_over_directions_N_per_m": 0.2, "outer_atoms_move_out_from_slab_middle_A": {"Cs": 0.04}, "moment_within_spheres_of_topmost_atoms_μB": {"Co": 2.59}, "their_moment_within_spheres_in_the_crystal_μB": {"Co": 2.59}}, "structure": {"cell": {"a": 9.471, "c": 15.133}, "sites": [["Cs", "4a", 0, 0, 0.25], ["Cs", "8h", 0.1577, 0.6577, 0], ["Co", "4b", 0, 0.5, 0.25], ["Br", "4c", 0, 0, 0], ["Br", "16l", 0.1453, 0.6453, 0.3437]], "relaxed_in": "r²SCAN+U+rVV10 (U = 2.3 eV on Co)", "starting_structure": "a measured one from the Crystallography Open Database", "slab": {"atoms": 90, "thickness_A": 23.7, "surface_cell": {"a": 9.47, "b": 15.13, "gamma": 90.0}}}, "ground_state": {"method": "r²SCAN+U+rVV10", "program": "dft", "energy_above_hull_meV_per_atom": 0, "magnetic_order": "ferromagnetic", "kind_of_order_is_decided_in_this_method": false}, "notes_on_the_results": {"notes": ["In HSE06 the crystal and the slab may have their open shells in different states, so its band edges are less sure.", "The remaining notes are on the crystal's structure and ground state.", "The magnetic order is undecided, since the lowest states are too close to rank with confidence.", "The gap depends on the order: in r²SCAN+U+rVV10 and on the same k-points, another state, with opposed spins and no net moment, has a gap that is 0.08 eV wider."]}, "run_times": {"this_property": ["The learned potential PET-OMat, first guess at the structure, which DFT may not use (18 atoms): 9 s on 4 vCPUs (AMD EPYC).", "The learned potential PET-OMat, screening and relaxations of candidate slabs, 3 runs (at most 96 atoms): from 78 s (1 face) to 5.7 min (13 faces) on 16 vCPUs (AMD EPYC), summing to 8.7 min.", "r²SCAN+U+rVV10 relaxation in a fixed cell, 11 runs (spin-polarised): from 34 s (18 atoms, 16 k-points, 4 steps) to 5.0 min (90 atoms, 4 k-points, cell with vacuum, 4 steps) on 16 vCPUs (AMD EPYC), summing to 25 min.", "r²SCAN+U+rVV10 single point, 15 runs (spin-polarised): from 13 s (18 atoms, 36 k-points) to 4.2 min (108 atoms, 4 k-points, cell with vacuum) on 16 vCPUs (AMD EPYC), summing to 23 min.", "r²SCAN+U+rVV10 single point (18 atoms, 16 k-points, spin-polarised): 32 s on 4 vCPUs (AMD EPYC).", "r²SCAN+U+rVV10 single point with band energies, 4 runs (bands at 14 k-points, spin-polarised, cell with vacuum): from 3.6 min (54 atoms, 4 k-points) to 12 min (108 atoms, 4 k-points) on 16 vCPUs (AMD EPYC), summing to 30 min.", "r²SCAN+U+rVV10 single point with band energies, 2 runs (18 atoms, bands at 1 k-point, spin-polarised): 19 s (2×2×2 k-mesh) and 22 s (16 k-points) on 4 vCPUs (AMD EPYC).", "HSE06 single point with band energies (18 atoms, 2×2×2 k-mesh, bands at 1 k-point, spin-polarised): 26 s on 16 vCPUs (AMD EPYC).", "HSE06 single point, 2 runs (2 k-points, spin-polarised, cell with vacuum): 34 min (54 atoms) and 2.9 h (72 atoms) on 32 vCPUs.", "HSE06 single point, unfinished, 2 runs (36 atoms, 4 k-points, spin-polarised, cell with vacuum): 6.3 to 13 h each on 16 vCPUs (AMD EPYC).", "Together these used 436 vCPU-hours.", "These runs were for 4 cuts of its faces together."]}}